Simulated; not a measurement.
{"formula": "CrP5O15", "space_group": "Pc", "property": "electric field gradients and quadrupole couplings", "method": {"name": "r²SCAN+U+rVV10 (U = 1 eV on Cr)", "program": "dft", "known_error": "In our tests on 74 crystals, none a known magnet or with a U, 83 quadrupole couplings lay typically 10% from the measured ones, but small ones can be far off, and in four salts with nearly degenerate d orbitals Fe's Mössbauer splittings were mostly 1.6 to 3 times too large."}, "notes": ["The gradients are for atoms at rest. Vzz is the tensor's principal value of largest size. A coupling is the size of eQVzz/h, for the isotope's tabulated quadrupole moment Q (Stone, IAEA, INDC(NDS)-0833, 2021). A site's number counts its element's sites in the structure's order.", "The gradients are those of the magnetic state, whose order, uneven filling of the orbitals or slight distortion can give a site a gradient or an asymmetry that the structure's symmetry forbids. Where it makes a site's atoms differ, the largest is given. An NQR line leaves out the hyperfine field of that order, which would split it.", "The remaining notes are on the crystal's structure and ground state.", "In our tests on oxides, the gap in r²SCAN with a U missed measured ones by 0.5 eV on average, and was about as often too wide as too narrow.", "r²SCAN+U+rVV10 can choose the wrong magnetic order, or give one to a crystal that really has none."], "caution": "Some of these results are doubtful; see the notes after them.", "structure": {"cell": {"a": 5.046, "b": 9.142, "c": 12.81, "beta": 109.25}, "sites": [["Cr", "2a", 0.0098, -0.0069, 0.0012], ["P", "2a", 0.0051, 0.0263, 0.7508], ["P", "2a", 0.4496, 0.1805, 0.9236], ["P", "2a", 0.2761, 0.4693, 0.8269], ["P", "2a", 0.4249, 0.4851, 0.6268], ["P", "2a", 0.5748, 0.1943, 0.5823], ["O", "2a", 0.044, 0.0532, 0.1553], ["O", "2a", 0.1432, 0.4891, 0.0434], ["O", "2a", 0.2678, 0.1345, 0.8006], ["O", "2a", 0.3648, 0.3766, 0.3626], ["O", "2a", 0.2699, 0.1678, 0.5618], ["O", "2a", 0.3271, 0.1193, 1.0053], ["O", "2a", 0.4154, 0.3538, 0.919], ["O", "2a", 0.3963, 0.4114, 0.7351], ["O", "2a", 0.6153, 0.3673, 0.5945], ["O", "2a", 0.574, 0.3695, 0.1498], ["O", "2a", 0.7028, 0.1393, 0.5004], ["O", "2a", 0.7523, 0.1547, 0.9416], ["O", "2a", 0.9631, 0.5305, 0.2925], ["O", "2a", 0.7506, 0.1402, 0.7044], ["O", "2a", 0.9657, 0.059, 0.3438]], "relaxed_in": "r²SCAN+U+rVV10 (U = 1 eV on Cr)", "starting_structure": "a calculated one from the Materials Project"}, "values": {"sites": {"Cr": {"Vzz_1e21_V_per_m2": 2.08, "asymmetry": 0.77, "isotope": "53Cr", "quadrupole_coupling_size_MHz": 7.56, "highest_NQR_line_MHz": 4.14}, "P1": {"Vzz_1e21_V_per_m2": -8.33, "asymmetry": 0.29}, "P2": {"Vzz_1e21_V_per_m2": -6.77, "asymmetry": 0.69}, "P3": {"Vzz_1e21_V_per_m2": 5.18, "asymmetry": 0.84}, "P4": {"Vzz_1e21_V_per_m2": -5.43, "asymmetry": 0.97}, "P5": {"Vzz_1e21_V_per_m2": -6.47, "asymmetry": 0.58}, "O1": {"Vzz_1e21_V_per_m2": 9.88, "asymmetry": 0.25, "Vzz_axis": "at 14° to its shortest bond (to P)", "isotope": "17O", "quadrupole_coupling_size_MHz": 6.11, "highest_NQR_line_MHz": 1.81}, "O2": {"Vzz_1e21_V_per_m2": -10.5, "asymmetry": 0.71, "Vzz_axis": "at 87° to its shortest bond (to P)", "isotope": "17O", "quadrupole_coupling_size_MHz": 6.47, "highest_NQR_line_MHz": 1.8}, "O3": {"Vzz_1e21_V_per_m2": 13.8, "asymmetry": 0.26, "Vzz_axis": "at 23° to its shortest bond (to P)", "isotope": "17O", "quadrupole_coupling_size_MHz": 8.52, "highest_NQR_line_MHz": 2.52}, "O4": {"Vzz_1e21_V_per_m2": -12.9, "asymmetry": 0.86, "Vzz_axis": "at 89° to its shortest bond (to P)", "isotope": "17O", "quadrupole_coupling_size_MHz": 8.01, "highest_NQR_line_MHz": 2.17}, "O5": {"Vzz_1e21_V_per_m2": 9.6, "asymmetry": 0.28, "Vzz_axis": "towards a neighbouring P", "isotope": "17O", "quadrupole_coupling_size_MHz": 5.95, "highest_NQR_line_MHz": 1.76}, "O6": {"Vzz_1e21_V_per_m2": 9.78, "asymmetry": 0.24, "Vzz_axis": "towards a neighbouring P", "isotope": "17O", "quadrupole_coupling_size_MHz": 6.05, "highest_NQR_line_MHz": 1.79}, "O7": {"Vzz_1e21_V_per_m2": 14.1, "asymmetry": 0.41, "Vzz_axis": "at 23° to its shortest bond (to P)", "isotope": "17O", "quadrupole_coupling_size_MHz": 8.74, "highest_NQR_line_MHz": 2.54}, "O8": {"Vzz_1e21_V_per_m2": 12.8, "asymmetry": 0.32, "Vzz_axis": "at 22° to its shortest bond (to P)", "isotope": "17O", "quadrupole_coupling_size_MHz": 7.95, "highest_NQR_line_MHz": 2.34}, "O9": {"Vzz_1e21_V_per_m2": 13.8, "asymmetry": 0.45, "Vzz_axis": "at 25° to its shortest bond (to P)", "isotope": "17O", "quadrupole_coupling_size_MHz": 8.52, "highest_NQR_line_MHz": 2.46}, "O10": {"Vzz_1e21_V_per_m2": -13.5, "asymmetry": 0.9, "Vzz_axis": "at 90° to its shortest bond (to P)", "isotope": "17O", "quadrupole_coupling_size_MHz": 8.37, "highest_NQR_line_MHz": 2.25}, "O11": {"Vzz_1e21_V_per_m2": 9.81, "asymmetry": 0.21, "Vzz_axis": "towards a neighbouring P", "isotope": "17O", "quadrupole_coupling_size_MHz": 6.07, "highest_NQR_line_MHz": 1.81}, "O12": {"Vzz_1e21_V_per_m2": 9.6, "asymmetry": 0.26, "Vzz_axis": "towards a neighbouring P", "isotope": "17O", "quadrupole_coupling_size_MHz": 5.94, "highest_NQR_line_MHz": 1.76}, "O13": {"Vzz_1e21_V_per_m2": -11.2, "asymmetry": 0.68, "Vzz_axis": "at 90° to its shortest bond (to P)", "isotope": "17O", "quadrupole_coupling_size_MHz": 6.94, "highest_NQR_line_MHz": 1.94}, "O14": {"Vzz_1e21_V_per_m2": 13.9, "asymmetry": 0.28, "Vzz_axis": "at 23° to its shortest bond (to P)", "isotope": "17O", "quadrupole_coupling_size_MHz": 8.58, "highest_NQR_line_MHz": 2.54}, "O15": {"Vzz_1e21_V_per_m2": 9.95, "asymmetry": 0.24, "Vzz_axis": "at 13° to its shortest bond (to P)", "isotope": "17O", "quadrupole_coupling_size_MHz": 6.16, "highest_NQR_line_MHz": 1.83}}}, "ground_state": {"method": "r²SCAN+U+rVV10", "program": "dft", "energy_above_hull_meV_per_atom": 121, "magnetic_order": "antiferromagnetic"}, "notes_on_the_results": {"notes": ["By Löwdin's projections, O14's p orbital along the axis of Vzz holds 1.48 electrons, and the two across it 1.81 each on average; O7's p orbital along the axis of Vzz holds 1.48 electrons, and the two across it 1.80 each on average; O9's p orbital along the axis of Vzz holds 1.47 electrons, and the two across it 1.79 each on average. These counts move charge from anions to cations, so they compare only between sites with like neighbours, and to about 0.03 electron. In our tests such counts followed large changes of a gradient, but not always those of about 10%.", "Where the asymmetry is near 1, Vzz's sign and axis say little.", "The remaining notes are on the crystal's structure and ground state.", "The crystal's relaxation moved far from the starting structure.", "The electrons with a U may settle in several states, and this is the lowest that a search found in this cell."]}, "run_times": {"this_property": ["r²SCAN+U+rVV10 single point with electric field gradients (84 atoms, 48 k-points, spin-polarised): 13 min on 16 vCPUs (Intel Xeon).", "r²SCAN+U+rVV10 single point (84 atoms, 48 k-points, spin-polarised): 22 min on 16 vCPUs (Intel Xeon).", "Together these used 9.5 vCPU-hours."]}}